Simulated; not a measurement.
{"formula": "BiP3O9", "space_group": "C222_1", "property": "Seebeck coefficient against doping and temperature", "of": {"carriers": "holes"}, "method": {"name": "Boltzmann equation at a constant relaxation time, on HSE06's bands with spin–orbit coupling, as our own script fitted them to its levels and r²SCAN's", "program": "The DFT code and BoltzTraP2 26.3.1", "known_error": "In our only tests with gaps over 1 eV in r²SCAN, on three oxides and TiCoSb, whose gaps reach 2.2 eV, it fell short of all 14 measured coefficients, typically by a third."}, "notes": ["BoltzTraP2 interpolated the bands from 130 k-points that symmetry leaves distinct, and misses further points near the edges by about 2 meV.", "Each mass is that of one parabolic band with as many holes and the same conductivity or Seebeck coefficient.", "The values without an axis are for grains of all orientations side by side.", "While one sign of carrier conducts, the coefficient depends on how the relaxation time changes with energy, and not on its length. The second set of values has scattering in proportion to the density of states, which in doped crystals missed measurements by more, nearly always falling short, and sometimes had the wrong sign.", "Doping only moves the Fermi level in the static crystal's bands, which is crude at 10²¹ per cm³. Phonon drag and polarons are left out, and whether the crystal can be so doped or so heated isn't calculated.", "The remaining notes are on the crystal's structure and ground state.", "With spin–orbit coupling a gap in r²SCAN is usually too narrow, so it needn't be nearer the real one than the gap without."], "caution": "Some of these results are doubtful; see the notes after them.", "values": {"net_doping_per_cm3": [1e+18, 1e+19, 1e+20, 1e+21], "seebeck_coefficient_microvolt_per_K": {"300 K": [722, 524, 328, 141], "600 K": [781, 583, 384, 186], "900 K": [806, 608, 409, 209]}, "seebeck_coefficient_with_scattering_by_density_of_states_microvolt_per_K": {"300 K": [663, 465, 270, 93], "600 K": [751, 553, 356, 165], "900 K": [796, 598, 400, 205]}, "seebeck_coefficient_by_axis_microvolt_per_K": {"a": {"300 K": [717, 518, 322, 137], "600 K": [784, 586, 387, 191], "900 K": [816, 618, 419, 221]}, "b": {"300 K": [732, 534, 336, 146], "600 K": [790, 592, 393, 195], "900 K": [816, 617, 419, 219]}, "c": {"300 K": [721, 523, 327, 141], "600 K": [775, 576, 378, 177], "900 K": [794, 596, 397, 195]}}, "conductivity_over_relaxation_time_1e18_per_ohm_m_s": {"300 K": [0.0069, 0.069, 0.68, 6.1], "600 K": [0.0046, 0.046, 0.46, 4.1], "900 K": [0.0034, 0.034, 0.33, 3.1]}, "conductivity_over_relaxation_time_by_axis_1e18_per_ohm_m_s": {"a": {"300 K": [0.0057, 0.056, 0.56, 4.8], "600 K": [0.0037, 0.037, 0.37, 3.3], "900 K": [0.0028, 0.028, 0.28, 2.6]}, "b": {"300 K": [0.005, 0.05, 0.5, 4.6], "600 K": [0.0036, 0.036, 0.36, 3.3], "900 K": [0.0027, 0.027, 0.27, 2.5]}, "c": {"300 K": [0.01, 0.1, 0.98, 8.8], "600 K": [0.0065, 0.065, 0.65, 5.8], "900 K": [0.0046, 0.046, 0.45, 4.1]}}, "fermi_level_below_the_valence_band_top_eV": {"300 K": [-0.16, -0.1, -0.04, 0.04], "600 K": [-0.37, -0.25, -0.13, -0.01], "900 K": [-0.61, -0.43, -0.25, -0.06]}, "conductivity_mass_in_electron_masses": {"300 K": [4.1, 4.1, 4.2, 4.6], "600 K": [6.1, 6.1, 6.2, 6.8], "900 K": [8.4, 8.4, 8.5, 9.2]}, "seebeck_mass_in_electron_masses": {"300 K": [5.9, 5.9, 5.9, 5.6], "600 K": [4.6, 4.6, 4.6, 4.2], "900 K": [3.7, 3.7, 3.7, 3.4]}, "highest_power_factor_over_relaxation_time_1e10_W_per_m_K2_s": {"300 K": 13, "600 K": 14, "900 K": 13}, "doping_at_that_power_factor_per_cm3": {"300 K": 7e+20, "600 K": 9e+20, "900 K": 1e+21}, "seebeck_coefficient_at_that_power_factor_microvolt_per_K": {"300 K": 171, "600 K": 192, "900 K": 209}, "gap_of_these_bands_eV": 5.31}, "structure": {"cell": {"a": 8.614, "b": 11.151, "c": 7.241}, "sites": [["Bi", "4a", 0.1401, 0, 0], ["P", "4a", 0.7451, 0, 0], ["P", "8c", 0.0101, 0.3246, 0.4542], ["O", "4b", 0, 0.378, 0.25], ["O", "8c", 0.0181, 0.1942, 0.041], ["O", "8c", 0.1336, 0.3914, 0.9511], ["O", "8c", 0.1562, 0.3713, 0.5387], ["O", "8c", 0.1616, 0.0238, 0.6711]], "relaxed_in": "r²SCAN", "starting_structure": "a calculated one from the Alexandria database"}, "ground_state": {"method": "r²SCAN", "program": "dft", "energy_above_hull_meV_per_atom": 6, "magnetic_order": "none"}, "notes_on_the_results": {"notes": ["The bands are r²SCAN's, corrected by a fit to HSE06's own levels at 38 k-points. Near the edges the fit misses a point that is left out of it by about 6 meV, on average.", "The bands have a gap of 5.31 eV, against a gap of 4.38 eV in r²SCAN with spin–orbit coupling.", "Within 0.3 eV of their top, the valence bands have maxima at a point near k = (0, 0.9, 0.4) (one valley), at the zone-boundary point k = (0, 1, 0.5) (one valley, 0.03 eV lower) and at a point near k = (0.53, 0, 0.45) (2 valleys, 0.29 eV lower). Here k is in the reciprocal axes of the conventional cell. Valleys with a barrier of under 15 meV between them count as one.", "The highest power factor is sought among the dopings of 10¹⁷ to 10²¹ per cm³ that give the coefficient the carriers' own sign, and leave the Fermi level within 0.5 eV of the gap. At 900 K it is still rising at one of those limits.", "The remaining notes are on the crystal's structure and ground state.", "The crystal lies 6 meV per atom above another structure of this formula, a measured one (COD 2106720) in space group P2_1/c.", "Without spin–orbit coupling, a wide gap in r²SCAN of an oxide of Bi is typically within about 10% of the measured edge of absorption."]}, "run_times": {"this_property": ["r²SCAN+SOC single point with band energies, 7 runs (26 atoms, 32 k-points): from 32 s (bands at 8 k-points) to 1.9 min (bands at 49 k-points) on 16 vCPUs (Intel Xeon), summing to 6.8 min.", "Gaussian-process model of a hybrid's correction to the bands, 3 runs: 1 to 2 s each on 4 vCPUs (AMD EPYC), summing to 4 s.", "HSE06+SOC single point with band energies, 5 runs (26 atoms, 3×3×3 k-mesh, bands at 6 k-points, light settings): 2.6 to 3.8 min each on 32 vCPUs (Intel Xeon), summing to 16 min.", "BoltzTraP2, band interpolation and Boltzmann transport (26 atoms, 28 bands, 130 irreducible k-points): 6 s on 4 vCPUs (AMD EPYC).", "BoltzTraP2, band interpolation and search for valleys (26 atoms, 28 bands, 130 irreducible k-points): 3 s on 4 vCPUs (AMD EPYC).", "Together these used 10 vCPU-hours."]}}